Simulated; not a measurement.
{"formula": "Ca5LaPd6", "space_group": "Cmmm", "property": "electric field gradients and quadrupole couplings", "method": {"name": "r²SCAN", "program": "our DFT code", "known_error": "In our tests on 74 crystals, 83 quadrupole couplings of various elements lay typically 10% from the measured ones, and within 25% four times in five, though small ones can be far off."}, "notes": ["The gradients are for atoms at rest. Vzz is the tensor's principal value of largest size. A coupling is the size of eQVzz/h, for the isotope's tabulated quadrupole moment Q (Stone, IAEA, INDC(NDS)-0833, 2021). A site's number counts its element's sites in the structure's order."], "caution": "Some of these results are doubtful; see the notes after them.", "structure": {"cell": {"a": 5.005, "b": 14.957, "c": 7.103}, "sites": [["Ca", "2a", 0, 0, 0], ["Ca", "4i", 0, 0.3331, 0], ["Ca", "4j", 0, 0.3285, 0.5], ["La", "2d", 0, 0, 0.5], ["Pd", "4l", 0, 0.5, 0.2559], ["Pd", "8n", 0, 0.1636, 0.2486]], "relaxed_in": "r²SCAN", "starting_structure": "a calculated one from the Alexandria database"}, "values": {"sites": {"Ca1": {"Vzz_1e21_V_per_m2": -0.83, "asymmetry": 0.62, "isotope": "43Ca", "quadrupole_coupling_size_MHz": 0.822, "highest_NQR_line_MHz": 0.169}, "Ca2": {"Vzz_1e21_V_per_m2": 0.36, "asymmetry": 0.33, "isotope": "43Ca", "quadrupole_coupling_size_MHz": 0.355, "highest_NQR_line_MHz": 0.075}, "Ca3": {"Vzz_1e21_V_per_m2": -0.34, "asymmetry": 0.41, "isotope": "43Ca", "quadrupole_coupling_size_MHz": 0.332, "highest_NQR_line_MHz": 0.07}, "La": {"Vzz_1e21_V_per_m2": 1.92, "asymmetry": 0.65, "Vzz_axis": "along c", "isotope": "139La", "quadrupole_coupling_size_MHz": 9.59, "highest_NQR_line_MHz": 1.96}, "Pd1": {"Vzz_1e21_V_per_m2": -3.6, "asymmetry": 0.76, "isotope": "105Pd", "quadrupole_coupling_size_MHz": 57.4, "highest_NQR_line_MHz": 15.8}, "Pd2": {"Vzz_1e21_V_per_m2": 3.21, "asymmetry": 0.34, "isotope": "105Pd", "quadrupole_coupling_size_MHz": 51.3, "highest_NQR_line_MHz": 15.0}}}, "ground_state": {"method": "r²SCAN", "program": "our DFT code", "energy_above_hull_meV_per_atom": 12, "magnetic_order": "none"}, "notes_on_the_results": {"notes": ["At La, a coarser mesh of k-points changes the gradient by 7%.", "The gradient at Pd1 and Pd2 is what is left of large parts that cancel. In our repeats of gradients over 0.3 × 10²¹ V/m² that passed our other checks, our DFT code's and VASP's sizes differed by over a quarter at 3 of 36 sites of Pd and 12 of 55 of Pt.", "At Ca1, Ca2, Ca3, Pd1 and Pd2, a coarser mesh of k-points may change the gradient by up to a quarter, or by 0.04 × 10²¹ V/m² where it is small."]}, "run_times": {"this_property": ["Our DFT code, r²SCAN single point with electric field gradients (12 atoms, 756 k-points): 21 s on 16 vCPUs (AMD EPYC).", "Our DFT code, r²SCAN single point with electric field gradients (12 atoms, 320 k-points): 40 s on 4 vCPUs (AMD EPYC).", "Together these used 8.3 vCPU-minutes."]}}